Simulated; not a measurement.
{"formula": "RbMn(SO4)2", "space_group": "C2/m", "property": "magnetocrystalline anisotropy and orbital moments", "method": {"name": "r²SCAN with spin–orbit coupling, in the projected form, by second variation", "program": "dft", "known_error": "Our tests hardly cover such a crystal, and so don't give its error. r²SCAN has no unique form for spins that can tilt. On 60 random magnets with small cells, in the DFT code but with older PAW data and coarser k-meshes, the spin–orbit part in its multicollinear form, which we trust less, differed from the projected form's by a median of 21%, and had the other sign for 6. In the projected form, second variation came within 10% of self-consistent runs for 56 of the 58 of those that had both."}, "notes": ["These values belong to the calculated collinear order, which may well not be the real one, and another order would have others.", "In the calculated order, spins are opposed in half of the Mn–Mn pairs at 4.96 Å and in all at 5.10 Å. The real crystal's pattern can be another.", "None of the insulators with first-row d³ or high-spin d⁵ ions that we set against measurement had a measured anisotropy over 0.3 meV per magnetic atom. Where the calculated one was larger, PBE and r²SCAN have differed by as much as a factor of two or three.", "The anisotropy is for 0 K, and includes the dipolar energy. We haven't tested the orbital moments against measurements.", "An element's sites are numbered as they come in the structure.", "The remaining notes are on the crystal's structure and ground state.", "In our tests on oxides, the gap in r²SCAN with a U missed measured ones by 0.5 eV on average, and was about as often too wide as too narrow.", "r²SCAN+U can choose the wrong magnetic order, or give one to a crystal that really has none."], "caution": "Some of these results are doubtful; see the notes after them.", "values": {"anisotropy_constant_MJ_per_m3": 0.64, "anisotropy_energy_meV_per_magnetic_atom": 0.71, "easy_axis": "[1 −0.03 0.33]", "hard_axis": "[0.03 1 −0.06]", "direction_is_clear_of_the_known_error": null, "orbital_moments_μB": {"spins along [1 −0.03 0.33]": {"Mn": -0.026}, "spins along [−0.26 0.18 1]": {"Mn": -0.004}}}, "structure": {"cell": {"a": 8.511, "b": 5.096, "c": 8.173, "beta": 92.54}, "sites": [["Rb", "2a", 0, 0, 0], ["Mn", "2c", 0, 0, 0.5], ["S", "4i", 0.372, 0, 0.6892], ["O", "4i", 0.2481, 0, 0.5616], ["O", "4i", 0.3203, 0, 0.8559], ["O", "8j", 0.0238, 0.2628, 0.3298]], "relaxed_in": "r²SCAN+U (U = 1.7 eV on Mn)", "starting_structure": "a calculated one, made by putting other elements into a structure from the Materials Project or the Crystallography Open Database and relaxing it with the learned potential PET-OMat"}, "ground_state": {"method": "r²SCAN+U", "program": "dft", "energy_above_hull_meV_per_atom": 0, "magnetic_order": "antiferromagnetic"}, "notes_on_the_results": {"notes": ["These values may be far off, even in sign, since it is an insulator whose Mn has 4 of one spin's d orbitals, and none of the other's, over 80% full.", "Spin–orbit coupling is added to the collinear state by second variation. In r²SCAN the spin moments within atomic spheres are Mn ±3.38, O1 ±0.03 μB. This calculation leaves out the U, so its moments and gap differ from the ground state's. Without spin–orbit coupling, and on a rough k-mesh, the gap is about 1.3 eV.", "The easiest direction comes out as [1 −0.03 0.33]. Spins along [−0.26 0.18 1] cost 0.71 meV per magnetic atom more, and along [0.03 1 −0.06], the hardest, 0.75. The barrier between the first two is K = 0.64 MJ/m³. The order has less symmetry than the crystal, and this is for the domain whose spins are reversed by the shortest step along [110] and kept by that along [1 −1 0].", "In meV per magnetic atom, the energy along [−0.26 0.18 1] less that along [1 −0.03 0.33] is made of +0.71 from spin–orbit coupling in second variation and +0.00 from the dipolar fields between the atoms (without a sample's shape). Half the change in each element's spin–orbit energy is Rb +0.00, Mn +0.73, S +0.00, O −0.03. That splits what two elements cause together equally between them, and would add up to the first part if second order were exact.", "Orbital moments are means over a site's atoms, projected on orthogonalised (Löwdin) atomic orbitals, in second variation, and positive where parallel to the atom's spin.", "The dipolar part is summed over the spin density of the run without spin–orbit coupling. It leaves out each atom's field on itself, taking an atom to be all the points that lie nearest to it. With touching spheres as the atoms, it would be +0.02 meV per magnetic atom, in place of +0.00.", "In its projected form, r²SCAN sees the spin density only along the direction that is being tested, so a tilt of the spins away from that direction has no exchange field.", "The finest k-mesh has 360 points, with a smearing of 0.05 eV. The directions are compared by their free energies at that smearing. The PAW data and the cutoff, of 594 eV, are the defaults of the DFT code."]}, "run_times": {"this_property": ["r²SCAN single point (24 atoms, 45 k-points, spin-polarised): 26 s on 4 vCPUs (Intel Xeon).", "NumPy and SciPy, dipolar sum over the spin density: 10 s on 4 vCPUs (Intel Xeon).", "r²SCAN single point with force-theorem magnetic anisotropy, continued from the converged state (24 atoms, 45 k-points, 360-point k-mesh for the non-self-consistent bands, spin-polarised): 6.4 min on 4 vCPUs (Intel Xeon).", "Together these used 28 vCPU-minutes."]}}